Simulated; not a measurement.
{"formula": "Mn2CuZn6", "space_group": "P6/mmm", "property": "orbital make-up of the electronic states", "method": {"name": "r²SCAN, with Löwdin's projections of the states", "program": "our DFT code", "known_error": "In our tests on 61 crystals, our DFT code and VASP agreed within 0.05 eV on a centre and 1 point on a share nine times in ten, but another choice of orbitals often changes a share by 10 to 60% of itself, and typically moves a centre by 0.1 eV, or by 0.3 for an early metal's d and 0.7 for a metal's p."}, "notes": ["Our DFT code projects the states on free atoms' orbitals, made orthogonal by Löwdin's method, and our own script averages over energy, so counts and shares are approximate.", "A shell's centre is the mean energy of the middle 80% of its filled states, over all its element's atoms, and its marks are the means around their 10% and 90% points. Its count includes its share of the bonds, so a formally empty shell has one too.", "In our tests against measurement (in arXiv:1505.05245 and arXiv:2007.11150), r²SCAN put the d states of Zn and Cd 1.6 to 3.2 eV too high.", "Energies are from the Fermi level, and states are counted down to −12 eV, or −17 for Zn 3d. A shell may have gaps between its marks, so its centre is a mean and needn't be a level. Weight in a distant band can pull a mark far out, and the centre too.", "Densities of states are of both spins, and are converged to about 5%, except beside narrow peaks and in dips. Those at the Fermi level are averaged over about 0.1 eV, so beside a steep edge they take in its tail.", "The remaining notes are on the crystal's structure and ground state.", "r²SCAN can give a metal moments that are too large, or that the real one lacks, and can choose the wrong order."], "caution": "Some of these results are doubtful; see the notes after them.", "structure": {"cell": {"a": 7.309, "c": 2.699}, "sites": [["Mn", "2c", "1/3", "2/3", 0], ["Cu", "1a", 0, 0, 0], ["Zn", "6k", 0.3313, 0, 0.5]], "relaxed_in": "r²SCAN", "starting_structure": "a calculated one from the Alexandria database"}, "values": {"filled_shells": {"Mn 3d": {"electrons_per_atom": 5.8, "centre_eV": -3.12, "lower_mark_eV": -4.8, "upper_mark_eV": -1.3}, "Cu 3d": {"electrons_per_atom": 9.8, "centre_eV": -3.23, "lower_mark_eV": -4.2, "upper_mark_eV": -2.5}, "Zn 3d": {"electrons_per_atom": 10.0, "centre_eV": -7.89, "lower_mark_eV": -8.5, "upper_mark_eV": -7.2}}, "states_at_the_fermi_level_per_eV_per_atom": 0.32, "mean_states_per_eV_per_atom_in_ranges_from_the_fermi_level": {"−1.5 to 0 eV": 0.33, "−0.3 to 0 eV": 0.28, "0 to 0.3 eV": 0.39, "0 to 1.5 eV": 0.4}, "shares_at_the_fermi_level_percent": {"Mn 3d": 43, "Cu 3d": 2, "Zn 3d": 2, "the rest": 53}, "states_at_the_fermi_level_per_eV_per_atom_of_its_element": {"Mn 3d": 0.62, "Cu 3d": 0.063, "Zn 3d": 0.007}}, "ground_state": {"method": "r²SCAN", "program": "our DFT code", "energy_above_hull_meV_per_atom": 41, "magnetic_order": "antiferromagnetic"}, "notes_on_the_results": {"notes": ["Within 1.5 eV of the Fermi level the density of states, per eV and atom and averaged over about 0.1 eV, is highest (0.51) at +1.45 eV. Within 1.5 eV of the Fermi level it is lowest (0.26) at −0.45 eV.", "The rest of the states lies in shells that aren't named, such as most elements' outer s, or in no orbital, as between the atoms. At the Fermi level it is so large that the named shells are a poor description. Most metals' empty p shells aren't projected on, so their neighbours' counts and shares take in part of that weight.", "The remaining notes are on the crystal's structure and ground state.", "In its magnetic order, a distortion strains the crystal by up to 0.2%, which is averaged out in the structure that is given."]}, "run_times": {"this_property": ["Our DFT code, r²SCAN single point with density of states (18 atoms, 195 k-points, 1,296-point k-mesh for the density of states, spin-polarised): 73 s on 16 vCPUs (AMD EPYC)."]}}